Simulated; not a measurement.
{"fragment": "HCOOH", "formula": "CH2O2", "covered_by": "Me-amd*, 4 in the cell, or 2.4 a nm²", "abbreviations": {"Me-amd": "N,N'-dimethylacetamidinate, C4H9N2"}, "face": "Ru(10-15)", "about": "Part of a network of reactions for the thermal atomic layer deposition of Ru on itself. The slab was cut from the crystal at rev-vdW-DF2's lattice (a = 2.711, c = 4.276 Å), and is 7.2 Å thick, with its lowest 50% of atoms held. It has narrow (0001) terraces, between steps of both close-packed sorts. In rev-vdW-DF2's tests of this slab with Cl, CO and an adatom, a finer k-mesh than the energies' moved an energy of adsorption by up to 0.01 eV (0.6%), a wider cell (where the site was the same) by 0.01 eV (0.6%), and more held layers by 0.13 eV (7.0%), where the percentages are of those energies' mean size.", "method": "Plane-wave PAW DFT in our DFT code. rev-vdW-DF2 made the structures and vibrations, from starts that learned potentials proposed, and r²SCAN+rVV10, optB88-vdW and RPBE are single points on those structures. optB88-vdW is close kin to rev-vdW-DF2, so their agreement shows little. RPBE has no dispersion, so it binds large fragments too weakly, to the slab and to each other. A star marks what is adsorbed. Energies are electronic, with no zero-point energy unless they say so. PET-MAD ran with D3 dispersion. The slab is Ru100, with its lowest 50 atoms held, in a cell of 1.69 nm² by 25 Å, with a dipole correction. Its k-mesh is 2×2 shifted for structures and 2×2 shifted for energies, which are extrapolated from a Gaussian smearing of 0.2 eV. Each energy had a search for lower electronic states. rev-vdW-DF2's also tested for a magnet, and the other methods have spin only where it found one. In a bond or a structure the slab's atoms are marked (s) and the layer's (l), and z is from the slab's highest atom under the layer alone. Atoms count as bonded within 1.22 times the sum of their covalent radii plus 0.1 Å, and hollows of different stacking aren't told apart. Wavenumbers are with the slab held still, so by the reduced mass the stretch of a bond to one of its atoms is too low, by up to about half where that atom is much the lighter. The layer is held still too, so the stretch of a heavy atom's bond to one of its light atoms can be several times too low. The layer's copies are spectators, and whatever the equation names is added to them. Every structure has that same count, which stay whole on the slab but are arranged anew, and its energy is taken against the layer alone, as its own search arranged it, which needn't be the lowest way. What is added can squeeze the spectators into the rest of a small cell, which can cost more than on a wide face at this coverage. Only a metal atom that is added, bare or in a complex, may bond to spectators, and not if one of its ligands is their like. Any other bond to one counts as another species, and so as another step. Whether such a layer would form, or last at a process's temperature, isn't tested here.", "the_layer_alone_in_rev-vdW-DF2": {"copies_by_their_bonds": {"N to 1 Ru (×2)": 4}}, "known_errors": ["Against 9 binding energies of H, O and small molecules on Ru, Rh and Ir, derived from measurements, the mean absolute error was 0.33 eV (29% of the mean size) in rev-vdW-DF2, 0.49 (43%) in r²SCAN+rVV10, 0.33 (29%) in optB88-vdW and 0.29 (25%) in RPBE. In rev-vdW-DF2, all of them were too strong. RPBE's error is mostly that of NH₃ and two alkanes, which it binds too weakly or not at all. In rev-vdW-DF2, 7 differences between them of over 0.2 eV (0.61 on average) were 25% off, and 100% had the right sign. So rev-vdW-DF2 missed our pass mark (0.2 eV and 25%, with differences under 50% off and 85% right in sign). Trends between faces are barely tested. No measured case had a halogen, a precursor or a large ligand, or was on Mo or a compound.", "That check is of clean faces. Among spectators only two values were checked, water's binding among O on Ru and CO's barrier to burning among O on Rh (with 0.44 of a layer, against the measured 0.5), and the mean absolute error was 0.18 eV (20% of the mean size) in rev-vdW-DF2, 0.33 (37%) in r²SCAN+rVV10, 0.18 (21%) in optB88-vdW and 0.27 (30%) in RPBE. These are too few for a pass.", "A lower arrangement may exist. A fragment that is no step's reactant has seldom had such a start.", "Of 161 random states and tops on covered faces, a search twice as long from another seed found one lower by over 0.1 eV for 29 (18%), by 1.12 eV at most, and only a higher one for 25. It found one for 1 of the 2 that had none.", "In 14 random cases with no spin in the narrower cells, VASP's r²SCAN+rVV10 gave the saddles' heights over their two ends within 0.008 eV of this program's on average (1.0% of their mean size), and 0.04 eV at worst."], "search": "The learned potential PET-MAD relaxed 66 starts, and then 32 changes to the lowest. Some were set aside, as it broke up (2 starts); it bonded to a spectator (1 start). Another learned potential relaxed the lowest again. DFT relaxed 4 of the proposed structures.", "reaction": "HCOOH(g) → HCOOH*", "its_energy_eV": {"covered": {"rev-vdW-DF2": -0.79, "r²SCAN+rVV10": -0.92, "optB88-vdW": -0.84, "RPBE": 0.13, "range": "1.05 eV, 157% of their mean size (0.13 eV without RPBE)", "signs": "differ, but only by RPBE's"}, "clean": {"rev-vdW-DF2": -1.31, "r²SCAN+rVV10": -1.6, "optB88-vdW": -1.29, "RPBE": -0.52}}, "rise_from_the_clean_face_eV": {"rev-vdW-DF2": 0.52, "r²SCAN+rVV10": 0.68, "optB88-vdW": 0.45, "RPBE": 0.65, "range": "0.23 eV, 40% of their mean size (0.23 eV without RPBE)", "signs": "agree"}, "in_rev-vdW-DF2": {"bonded": "O to 1 Ru", "bonded_on_the_clean_face": "O to 1 Ru (×2); C to 1 Ru", "bonds_to_the_slab_Å": {"O1–Ru(s)": [2.17]}, "own_bonds_Å": {"O1–C2": 1.24, "C2–H3": 1.1, "C2–O4": 1.31, "O4–H5": 1.03}, "bader_charge_e": -0.13, "bader_charges_e": {"O1": -1.15, "C2": 1.55, "H3": 0.06, "O4": -1.12, "H5": 0.53}, "work_function_eV": {"the_layer_alone": 2.95, "with_it": 2.76}, "wavenumbers_cm-1": "64 71 101 125 233 268 635 695 924 1111 1274 1346 1598 2715 2964", "to_the_nearest_spectators_Å": ["O4–H(l) 2.66", "C2–H(l) 2.86", "O1–C(l) 3.03"], "structure_Å": "O1 0.00 0.00 2.08; C2 -0.79 -0.78 2.63; H3 -0.99 -0.70 3.71; O4 -1.47 -1.75 2.06; H5 -1.30 -1.79 1.05; Ru(s) 0.49 0.20 -0.02; H(l) -2.25 -4.30 2.12; H(l) 1.15 -2.79 3.20; C(l) 0.96 2.83 2.56"}, "notes": ["Some of the clean face's values are from a cell of another width."], "doubts": ["Some of these results are doubtful; see the notes after them."], "notes_on_the_results": {"doubts": ["In rev-vdW-DF2 1 of 5 starts of HCOOH* on the clean face didn't stay as they were. The lowest of those became COOH* + H*, 0.36 eV below the given state, which may be short-lived."]}, "run_times": ["a search for a fragment's layers with the learned potential PET-MAD (220 atoms): 7,335 s on 16 vCPUs (AMD EPYC).", "anneals by molecular dynamics, and relaxations with a learned potential, and not DFT (160 atoms): 135 s on one shared H100.", "relaxations with a learned potential, and not DFT, 2 runs (160 to 165 atoms): 2 to 3 s each on one shared H100.", "rev-vdW-DF2 relaxation of a slab in our DFT code, 8 runs (160 to 165 atoms): 437 to 1,792 s each on 16 vCPUs (AMD EPYC, Intel Xeon).", "rev-vdW-DF2 single point on a slab in our DFT code, with a search for lower electronic states, 3 runs (160 to 165 atoms): 194 to 714 s each on 16 vCPUs (AMD EPYC, Intel Xeon).", "a search for a fragment's poses with the learned potential PET-MAD (105 atoms): 786 s on 16 vCPUs (AMD EPYC).", "a search for a fragment's poses among spectators with the learned potential PET-MAD (165 atoms): 1,262 s on 16 vCPUs (AMD EPYC).", "r²SCAN+rVV10 single point on a slab in our DFT code, with a search for lower electronic states, 2 runs (160 to 165 atoms): 302 to 316 s each on 16 vCPUs (AMD EPYC).", "optB88-vdW single point on a slab in our DFT code, with a search for lower electronic states, 2 runs (160 to 165 atoms): 70 to 80 s each on 16 vCPUs (AMD EPYC).", "RPBE single point on a slab in our DFT code, with a search for lower electronic states, 2 runs (160 to 165 atoms): 51 to 191 s each on 16 vCPUs (AMD EPYC, Intel Xeon).", "rev-vdW-DF2 force constants of an adsorbate by finite differences in our DFT code (165 atoms): 1,215 s on 16 vCPUs (AMD EPYC)."]}